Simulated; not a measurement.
{"formula": "RbIr(PO4)2", "space_group": "R-3", "property": "electric field gradients and quadrupole couplings", "method": {"name": "r²SCAN", "program": "dft", "known_error": "These runs use the DFT code's usual PAW data, as the ground state did."}, "notes": ["The gradients are for atoms at rest. Vzz is the tensor's principal value of largest size. A coupling is the size of eQVzz/h, for the isotope's tabulated quadrupole moment Q (Stone, IAEA, INDC(NDS)-0833, 2021). A site's number counts its element's sites in the structure's order.", "Spin–orbit coupling is left out, which can move the gradients at and beside Ir. In our tests it moved some heavy elements' by next to nothing, and Bi's in Bi₂Se₃ by over half.", "The gradients are those of the magnetic state, whose order, uneven filling of the orbitals or slight distortion can give a site a gradient or an asymmetry that the structure's symmetry forbids. Where it makes a site's atoms differ, the largest is given. An NQR line leaves out the hyperfine field of that order, which would split it.", "The gradient at Ir depends on how its open d shell is filled, which spin–orbit coupling, left out here, can change. In our tests on four salts of Fe with nearly degenerate d orbitals, the splittings were mostly 1.6 to 3 times too large.", "The remaining notes are on the crystal's structure and ground state.", "Without a U, r²SCAN can turn an insulating oxide or halide with moments into a metal.", "The magnetic orders were compared without spin–orbit coupling, which is strong on Ir, and can change which is lowest.", "r²SCAN can give a metal moments that are too large, or that the real one lacks, and can choose the wrong order."], "caution": "Some of these results are doubtful; see the notes after them.", "values": {"sites": {"Rb": {"Vzz_1e21_V_per_m2": 5.26, "asymmetry": 0.01, "isotope": "87Rb", "quadrupole_coupling_size_MHz": 17.0, "highest_NQR_line_MHz": 8.49}, "Ir": {"Vzz_1e21_V_per_m2": 14.1, "asymmetry": 0.02, "Vzz_axis": "along c", "isotope": "191Ir", "quadrupole_coupling_size_MHz": 278, "highest_NQR_line_MHz": 139}, "P": {"Vzz_1e21_V_per_m2": -5.46, "asymmetry": 0.0}, "O1": {"Vzz_1e21_V_per_m2": 6.8, "asymmetry": 0.0, "isotope": "17O", "quadrupole_coupling_size_MHz": 4.21, "highest_NQR_line_MHz": 1.26}, "O2": {"Vzz_1e21_V_per_m2": 11.7, "asymmetry": 0.27, "isotope": "17O", "quadrupole_coupling_size_MHz": 7.22, "highest_NQR_line_MHz": 2.13}}}, "structure": {"cell": {"a": 4.789, "c": 26.158}, "sites": [["Rb", "3a", 0, 0, 0], ["Ir", "3b", 0, 0, 0.5], ["P", "6c", 0, 0, 0.2318], ["O", "6c", 0, 0, 0.2886], ["O", "18f", 0.0158, 0.3781, 0.877]], "relaxed_in": "r²SCAN", "starting_structure": "a calculated one, made by putting other elements into a structure from the Materials Project or the Crystallography Open Database and relaxing it with the learned potential PET-OMat"}, "ground_state": {"method": "r²SCAN", "program": "dft", "energy_above_hull_meV_per_atom": 13, "magnetic_order": "ferromagnetic", "kind_of_order_is_decided_in_this_method": false}, "notes_on_the_results": {"notes": ["By Löwdin's projections in the DFT code, Ir's d orbitals hold 6.70 electrons, and dxy + dx²−y² − (dxz + dyz)/2 − dz² is +0.21, with z along the axis of Vzz. These counts move charge from anions to cations, so they compare only between sites with like neighbours, and to about 0.03 electron. A positive imbalance makes Vzz more positive, but uneven p orbitals, which aren't counted, often outweigh it.", "The gradient at Ir is less sure than the known error says.", "At Rb, P, O1 and O2, a coarser mesh of k-points may change the gradient by up to a quarter, or by 0.04 × 10²¹ V/m² where it is small.", "The remaining notes are on the crystal's structure and ground state.", "The magnetic order is undecided, since the lowest states are too close to rank with confidence.", "By the formula's charges, its Ir has four 5d electrons, and in an octahedron spin–orbit coupling usually leaves such an ion with no moment (J = 0). So the real crystal may well have no moments on Ir, and no order of them. In our tests K₂OsBr₆ and Ba₂YIrO₆ kept their moments even with the coupling, though both are really non-magnetic (Warzanowski et al., doi:10.1103/PhysRevB.108.125120, 2023; and Hammerath et al., arXiv:1707.06027, 2017).", "We don't give the band gap with spin–orbit coupling, which is in doubt."]}, "run_times": {"this_property": ["r²SCAN single point with electric field gradients (12 atoms, 1,092 k-points, spin-polarised): 1.7 min on 16 vCPUs (Intel Xeon).", "r²SCAN single point with electric field gradients on a coarser k-mesh as a check (12 atoms, 594 k-points, spin-polarised): 46 s on 16 vCPUs (Intel Xeon).", "r²SCAN single point (12 atoms, 594 k-points, spin-polarised): 1.9 min on 16 vCPUs (Intel Xeon).", "Together these used 70 vCPU-minutes."]}}